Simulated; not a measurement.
{"material": "amorphous Si₉₄H₆ at 2.192 g/cm³", "family": "covalent amorphous films", "design": {"base": "Si", "second": "H", "second_percent": 6, "third": null, "third_percent": 0, "fourth": null, "fourth_percent": 0, "packing": 95}, "nominal_atomic_percent": {"H": 6.0, "Si": 94.0}, "method": "One cell of this glass, which learned potentials quenched from the melt and DFT then relaxed. One cell's values scatter about the glass's. Springs hindered gas molecules from forming while it was hot, and where there is Si they also hinder any O from bonding to C or H. The density is an input. So fast a quench leaves far more dangling bonds than a real film has, and the composition may really crystallise or unmix. VASP then calculated the cells in r²SCAN+rVV10 at one k-point, without spin. A cell counts as relaxed if no force is over 0.15 eV/Å. A learned potential proposes how the ions follow a strain or a field, and directions in which it slides are pinned. That can leave one cell's modulus a fifth too high. The moduli are Voigt's averages, an upper bound. Neighbours are counted within 0.4 Å of the sum of their covalent radii but not across four-membered rings, and their means are over the atoms other than hydrogen. The mean bond length averages each kind of bond's median, and leaves out bonds to hydrogen. The formation energy is from the elements' crystals and molecules, whose runs had their own cutoff and k-meshes, with no correction. The electrons' responses are plain r²SCAN's. The spectrum is of independent electrons on a finer mesh, with the empty bands raised by HSE06's shift. The index is at 633 nm, from ε∞ in a finite field, with that spectrum's dispersion. A defect's absorption can pull a cell's index below √ε∞.", "check_against_measurements": {"summary": "Against measurements on deposited films, at their measured densities, this method's mean error, and its root-mean-square error in a change, were: Young's modulus 15% high and 31% (9 cases, and 4 with no value); index 31% high and 76% (10 cases, and 7 with no value); dielectric constant κ 4% low and 23% (13 cases, and 1 with no value). Over amorphous materials of all sorts, they were 1% high and 2% for 50 bond lengths, and 1% high and 13% for 53 coordination numbers. The index did no better than predicting no change. No formation energy or thermal conductivity was compared.", "properties": {"Young's modulus": {"bar": "missed, with an error in a change of 31%, against a bar of 22% and 143% for predicting no change", "least_change_taken_as_resolved": "37%"}, "dielectric constant κ": {"bar": "missed, with an error in a change of 23%, against a bar of 15% and 40% for predicting no change", "least_change_taken_as_resolved": "27%"}, "mean bond length": {"bar": "missed, with an error in a change of 2.7% among films, against a bar of 2% and 22% for predicting no change", "least_change_taken_as_resolved": "4%"}, "mean coordination number": {"bar": "missed, with an error in a change of 13% (15% among films), against a bar of 10% and 69% for predicting no change", "least_change_taken_as_resolved": "17%"}}, "failed": {"refractive index": "an error in a change of 76%, against a bar of 3.5% and 18% for predicting no change"}}, "atoms_in_the_cell": {"H": 6, "Si": 96}, "density_g_per_cm3": 2.192, "youngs_modulus_gpa": 105.856, "mean_coordination": 3.958, "mean_bond_length_angstrom": 2.364, "formation_energy_ev_per_atom": 0.269, "pressure_gpa": -0.778, "bulk_modulus_gpa": 61.845, "shear_modulus_gpa": 43.572, "failures": [], "structure_from_the_learned_potential": {"cubic_cell_side_angstrom": 12.697, "positions_angstrom": {"H": [[7.104, 3.354, 2.172], [2.639, 1.439, 2.0], [6.934, 5.796, 3.136], [4.513, 7.152, 4.953], [3.03, 6.017, 4.067], [1.879, 5.979, 1.711]], "Si": [[5.309, 9.646, 6.084], [4.609, 11.888, 6.321], [9.267, 1.399, 3.109], [1.723, 1.671, 8.537], [1.221, 11.364, 5.45], [0.71, 9.439, 6.706], [9.285, 10.088, 2.006], [9.592, 11.75, 9.96], [2.574, 8.247, 7.373], [5.75, 10.926, 9.726], [0.139, 5.09, 7.56], [2.407, 8.867, 3.286], [10.975, 6.16, 8.522], [3.882, 2.269, 1.896], [6.131, 9.499, 11.637], [5.668, 0.735, 1.808], [10.064, 5.681, 3.226], [7.962, 6.369, 4.059], [2.242, 6.098, 8.386], [12.214, 2.983, 2.117], [0.627, 7.11, 11.209], [3.611, 10.651, 2.359], [0.418, 8.493, 0.402], [9.871, 2.39, 5.193], [3.721, 2.551, 7.798], [0.534, 1.204, 3.291], [1.192, 7.221, 2.186], [0.542, 11.018, 10.497], [10.305, 4.67, 10.243], [12.364, 5.117, 11.765], [12.451, 2.731, 7.943], [5.832, 11.139, 2.402], [1.463, 0.474, 10.456], [6.748, 10.222, 4.342], [11.244, 1.124, 6.657], [6.12, 2.526, 5.016], [7.595, 7.684, 11.208], [0.852, 3.437, 0.141], [0.475, 10.257, 3.467], [7.084, 2.083, 2.979], [7.686, 5.641, 6.305], [12.266, 10.056, 8.615], [9.069, 10.724, 6.864], [10.149, 2.203, 1.094], [3.805, 8.687, 11.182], [0.353, 5.094, 5.206], [8.954, 4.865, 1.278], [6.894, 0.435, 12.532], [2.51, 1.363, 4.581], [8.138, 11.873, 5.15], [10.791, 11.801, 7.956], [3.665, 4.8, 7.06], [11.126, 2.504, 9.876], [4.565, 4.976, 11.591], [3.628, 8.313, 5.259], [9.939, 7.925, 11.571], [7.997, 4.22, 10.994], [5.975, 4.424, 9.731], [7.975, 3.347, 6.256], [12.192, 6.788, 3.774], [11.486, 0.289, 0.43], [12.56, 1.693, 11.604], [9.225, 7.073, 7.304], [11.999, 12.641, 4.802], [7.313, 10.827, 0.619], [9.903, 11.918, 3.577], [5.559, 2.194, 9.157], [11.598, 8.03, 9.783], [2.904, 6.536, 10.713], [2.521, 11.76, 0.634], [2.705, 4.835, 4.897], [11.329, 3.914, 4.129], [5.734, 5.742, 7.642], [4.112, 9.33, 8.974], [10.89, 9.405, 0.38], [3.977, 3.068, 4.091], [7.93, 10.456, 8.905], [5.766, 8.098, 7.897], [11.143, 11.248, 11.658], [6.554, 0.542, 6.188], [7.532, 1.782, 7.995], [7.007, 5.7, 12.491], [11.95, 8.803, 4.93], [9.741, 8.799, 5.72], [7.849, 8.129, 8.912], [5.377, 0.375, 10.709], [3.269, 3.119, 12.51], [1.953, 9.925, 12.024], [2.679, 0.541, 6.765], [10.361, 5.831, 12.474], [8.37, 8.667, 3.78], [9.112, 1.298, 9.802], [0.511, 12.097, 1.821], [3.298, 11.895, 4.335], [3.317, 0.753, 11.804], [8.489, 2.088, 11.938]]}}, "structure_relaxed_by_dft": {"cubic_cell_side_angstrom": 12.697, "positions_angstrom": {"H": [[7.046, 3.324, 2.167], [2.618, 1.47, 1.965], [6.912, 5.764, 3.168], [4.573, 7.12, 4.92], [2.963, 6.047, 4.118], [1.81, 5.9, 1.636]], "Si": [[5.328, 9.629, 6.071], [4.645, 11.874, 6.329], [9.247, 1.365, 3.129], [1.732, 1.652, 8.538], [1.204, 11.291, 5.329], [0.702, 9.428, 6.673], [9.305, 10.089, 2.021], [9.577, 11.76, 9.965], [2.574, 8.247, 7.34], [5.735, 10.972, 9.698], [0.137, 5.102, 7.559], [2.44, 8.798, 3.241], [10.956, 6.145, 8.517], [3.888, 2.279, 1.889], [6.106, 9.557, 11.627], [5.651, 0.725, 1.796], [10.074, 5.669, 3.191], [7.966, 6.369, 4.039], [2.223, 6.115, 8.388], [12.212, 2.957, 2.1], [0.56, 7.106, 11.234], [3.627, 10.628, 2.364], [0.408, 8.506, 0.423], [9.847, 2.377, 5.203], [3.742, 2.585, 7.836], [0.552, 1.186, 3.283], [1.195, 7.164, 2.165], [0.562, 10.979, 10.476], [10.344, 4.679, 10.277], [12.229, 5.13, 11.841], [12.47, 2.73, 7.941], [5.835, 11.142, 2.414], [1.478, 0.438, 10.443], [6.763, 10.218, 4.34], [11.248, 1.128, 6.663], [6.117, 2.526, 5.035], [7.562, 7.732, 11.197], [0.843, 3.447, 0.131], [0.495, 10.173, 3.384], [7.061, 2.058, 2.987], [7.686, 5.663, 6.288], [12.27, 10.057, 8.584], [9.069, 10.706, 6.867], [10.217, 1.987, 1.103], [3.787, 8.698, 11.183], [0.332, 5.035, 5.192], [8.756, 4.886, 1.289], [6.917, 0.473, 12.537], [2.534, 1.362, 4.576], [8.141, 11.865, 5.16], [10.784, 11.811, 7.962], [3.648, 4.813, 7.076], [11.14, 2.497, 9.878], [4.579, 5.014, 11.572], [3.666, 8.266, 5.238], [9.903, 7.936, 11.543], [8.041, 4.325, 11.105], [6.034, 4.492, 9.729], [7.978, 3.372, 6.258], [12.195, 6.75, 3.768], [11.556, 0.207, 0.39], [12.593, 1.676, 11.593], [9.221, 7.088, 7.3], [12.026, 12.65, 4.816], [7.326, 10.86, 0.623], [9.929, 11.905, 3.614], [5.596, 2.258, 9.186], [11.575, 8.025, 9.764], [2.859, 6.549, 10.72], [2.568, 11.772, 0.636], [2.691, 4.824, 4.917], [11.302, 3.88, 4.107], [5.719, 5.764, 7.617], [4.098, 9.337, 8.97], [10.882, 9.388, 0.375], [3.993, 3.09, 4.087], [7.913, 10.483, 8.896], [5.766, 8.115, 7.903], [11.156, 11.195, 11.613], [6.584, 0.549, 6.214], [7.564, 1.808, 8.021], [6.924, 5.813, 12.539], [11.958, 8.768, 4.895], [9.754, 8.797, 5.701], [7.852, 8.16, 8.908], [5.401, 0.422, 10.697], [3.279, 3.14, 12.499], [1.964, 9.931, 12.051], [2.814, 0.638, 6.778], [10.26, 5.915, 12.647], [8.374, 8.661, 3.762], [9.114, 1.318, 9.87], [0.561, 12.079, 1.813], [3.305, 11.884, 4.354], [3.334, 0.769, 11.789], [8.527, 2.151, 12.023]]}}, "run_times": ["melt and quenches on learned NEPs in LAMMPS, and an anneal on PET-MAD-S 1.6, 6 runs (102 to 103 atoms): 4,016 to 4,955 s each on 4 vCPUs (AMD EPYC).", "r²SCAN+rVV10 relaxation in VASP, 6 runs (102 to 103 atoms): 247 to 619 s each on 16 vCPUs (AMD EPYC).", "r²SCAN response to a field in VASP, with no result, 3 runs: 35 to 88 s each on 16 vCPUs (AMD EPYC, Intel Xeon).", "r²SCAN+rVV10 elastic constants in VASP, 6 runs (102 to 103 atoms): 446 to 974 s each on 16 vCPUs (AMD EPYC, Intel Xeon).", "HSE06 levels in VASP, 4 runs (102 to 103 atoms): 62 to 459 s each on 16 vCPUs (AMD EPYC).", "r²SCAN optical spectrum in VASP, 4 runs (102 to 103 atoms): 207 to 531 s each on 16 vCPUs (AMD EPYC, Intel Xeon).", "r²SCAN response to a field in VASP (103 atoms): 1,248 s on 16 vCPUs (AMD EPYC).", "r²SCAN+rVV10 force constants in VASP (103 atoms): 535 s on 16 vCPUs (AMD EPYC)."]}